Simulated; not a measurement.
{"formula": "Nb4AlC3", "space_group": "P6_3/mmc", "property": "dilute substitutional solute", "of": {"solute": "Ta"}, "method": {"name": "r²SCAN supercell, relaxed in a fixed cell and corrected for its strain", "program": "dft", "known_error": "In pure non-magnetic metals, plain r²SCAN missed 22 measured heats of solution by 0.13 eV on average and up to 0.5, 32 changes of volume by 0.6 Å³ and up to 3.8, with transition metals' the worst, and 18 bindings with a vacancy by 0.07 eV and up to 0.2, and all three heats at saturation were 0.3 to 0.7 eV too high; no compound was checked."}, "notes": ["One atom of Ta took the place of one of Nb or Al or C in a supercell of 112 atoms that repeats every 8.3 Å, and the atoms were relaxed in the fixed cell. Each of five unlike sites was calculated.", "An element's sites are numbered in the order in which the structure lists them."], "caution": "Some of these results are doubtful; see the notes after them.", "values": {"replaces": "Nb", "site": ["Nb", "4f", "1/3", "2/3", 0.0551], "heat_of_solution_from_its_element_eV": -0.56, "chemical_potential_of_the_replaced_atom_for_that_heat_from_its_element_eV": -0.44, "heat_of_solution_at_saturation_eV": -0.02, "change_of_volume_Å3_per_solute_atom": -0.3}, "structure": {"cell": {"a": 3.142, "c": 24.278}, "sites": [["Nb", "4e", 0, 0, 0.157], ["Nb", "4f", "1/3", "2/3", 0.0551], ["Al", "2c", "1/3", "2/3", 0.25], ["C", "2a", 0, 0, 0], ["C", "4f", "1/3", "2/3", 0.6083]], "relaxed_in": "r²SCAN", "starting_structure": "a calculated one from the Materials Project"}, "ground_state": {"method": "r²SCAN", "program": "dft", "energy_above_hull_meV_per_atom": 12, "magnetic_order": "none"}, "notes_on_the_results": {"notes": ["Its heat of solution on Nb2 is −0.56 eV, counted from bcc Ta (space group Im-3m), so dissolving it gives off heat. That is for the growth of the host that favours the solute most, with a chemical potential, counted from the element at 0 K, of −0.44 eV for Nb, in equilibrium with solid NbAl₃ from the Materials Project, solid Nb₃Al₂C from the Materials Project and solid Nb₆C₅ (structure by analogy). The heat would be −0.41 eV on Nb1, 1.04 eV on Al, 2.65 eV on C2 and 7.99 eV on C1, in the growth that favours each. At saturation the heat on Nb2 is −0.02 eV, with chemical potentials, counted from the elements at 0 K, of −0.54 eV for Ta and −0.44 eV for Nb, in equilibrium with solid NbAl₃ from the Materials Project, solid Nb₃Al₂C from the Materials Project, solid Nb₆C₅ (structure by analogy) and solid Ta₂C from the Materials Project. That heat depends on how stable solid Nb₆C₅ really is, for which only a predicted structure was used. With little or no cost even then, it may dissolve far beyond the dilute limit, or form a compound that isn't listed.", "With the Ta on Nb2, relaxing moves the nearest atoms: 6 C by 0.01 Å inwards. The Ta stays on the site, and as nearest neighbours has 6 C at 2.23 Å. By the cell's stress and the host's bulk modulus, each atom of Ta would shrink the crystal by 0.3 Å³, or 2% of a mean atom's volume. The Ta has next to no moment.", "On Nb1 the Ta would change the volume by −0.4 Å³, and has 3 C at 2.15 Å. On Al it would change the volume by +2.7 Å³, and has 6 Nb at 2.92 Å and 6 Al at 3.07 Å. On C1 it would change the volume by +15.9 Å³, ends 0.86 Å off the site, and has 3 C at 2.35 to 2.48 Å and 3 Nb at 2.36 Å.", "With the Ta on C2, a check fails. Of the 78 atoms over 5.1 Å away, it moves 1 by more than the 0.5 Å that is allowed. The largest such move is Al's 1.12 Å, so the supercell may be too small for it, or the crystal unstable. That bears only on a much dearer site's figure.", "No site between the atoms was calculated. Each cell was relaxed again after the Ta had been pushed 0.3 Å off its place, so that no symmetry could hold it. That lowered the cell's energy by 3.92 eV for the lone Ta on C2 and 1.62 eV for the lone Ta on C1, and the results above are for those forms. A lower form may still have been missed. Zero-point motion and the entropy of vibrations are left out."]}, "run_times": {"this_property": ["Choice of a supercell, 2 runs: 1 to 2 s each on 16 vCPUs (AMD EPYC).", "r²SCAN single point (16 atoms, 1,029 k-points): 64 s on 16 vCPUs (AMD EPYC).", "r²SCAN single point, 17 runs: from 63 s (16 atoms, 1,029 k-points) to 9.4 min (112 atoms, 147 k-points) on 16 vCPUs (AMD EPYC), summing to 60 min.", "r²SCAN relaxation in a fixed cell, 17 runs (112 atoms, 32 k-points): from 50 s (4 steps) to 12 min (25 steps) on 16 vCPUs (AMD EPYC), summing to 61 min.", "Together these used 33 vCPU-hours.", "Its runs, timed or not, include those on the perfect crystal, but not any shared ones behind its elements' energies and its competing phases."]}}